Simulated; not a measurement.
{"formula": "C10H16", "space_group": "P-42_1c", "property": "spin–orbit splittings at the band edges", "method": {"name": "r²SCAN with spin–orbit coupling", "program": "dft", "known_error": "In our tests on 11 semiconductors with no atom heavier than tellurium, r²SCAN's split-off energies were typically 5% under the measured ones (in Carrier and Wei, arXiv:cond-mat/0403409), while its gaps are usually too narrow, and its spin splittings have had only one test against measurement (Sakano et al., arXiv:1205.3005)."}, "notes": ["The bands, and so the gap, were made self-consistent with spin–orbit coupling, with no atom moved.", "The remaining notes are on the crystal's structure and ground state.", "In a crystal of molecules, the gap in r²SCAN+rVV10 was typically 35 to 45% narrower than by G₀W₀ in our tests."], "values": {"r²SCAN_gap_without_the_coupling_eV": 5.56, "r²SCAN_gap_with_the_coupling_eV": 5.56, "valence_top_at": "Γ", "conduction_bottom_at": "Γ", "valence_spin_splitting_meV": 0, "valence_spin_splitting_coefficient_α_eV_Å": "under 0.05", "conduction_spin_splitting_meV": 0, "conduction_spin_splitting_coefficient_α_eV_Å": "under 0.05"}, "structure": {"cell": {"a": 6.528, "c": 8.593}, "sites": [["C", "4c", 0, 0, 0.2059], ["C", "8e", 0.0326, 0.1891, 0.1032], ["C", "8e", 0.1557, 0.7782, 0.9992], ["H", "8e", 0.023, 0.133, 0.7183], ["H", "8e", 0.0554, 0.3246, 0.1767], ["H", "8e", 0.1334, 0.6422, 0.926], ["H", "8e", 0.2084, 0.2501, 0.4292]], "relaxed_in": "r²SCAN+rVV10", "starting_structure": "a measured one from the Crystallography Open Database"}, "ground_state": {"method": "r²SCAN+rVV10", "program": "dft", "energy_above_hull_meV_per_atom": 47, "magnetic_order": "none"}, "notes_on_the_results": {"notes": ["Without the coupling, neither edge is a threefold level that lies clear of the other bands, so no split-off energy is given.", "Spins at the valence edge: the band's two branches lie within 1 meV of each other. Near Γ they have no splitting that is linear in k, or one with a coefficient under 0.05 eV Å.", "Spins at the conduction edge: the band's two branches lie within 1 meV of each other. Near Γ they have no splitting that is linear in k, or one with a coefficient under 0.05 eV Å."]}, "run_times": {"this_property": ["r²SCAN single point (52 atoms, 36 k-points): 14 s on 4 vCPUs (AMD EPYC).", "r²SCAN single point (52 atoms, 96 k-points): 10 s on 16 vCPUs (AMD EPYC).", "r²SCAN single point with band energies (52 atoms, 36 k-points, bands at 42 k-points): 14 s on 16 vCPUs (AMD EPYC).", "r²SCAN single point with band energies (52 atoms, 36 k-points, bands at 3 k-points): 12 s on 4 vCPUs (AMD EPYC).", "r²SCAN+SOC single point with band energies (52 atoms, 36 k-points, with a search for the band edges over many further k-points): 48 s on 16 vCPUs (AMD EPYC).", "Together these used 21 vCPU-minutes."]}}